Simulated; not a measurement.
{"formula": "Cs2PS4", "space_group": "P2_1/m", "property": "plasma frequency and Fermi velocity", "method": {"name": "r²SCAN+rVV10", "program": "The DFT code and BoltzTraP2 26.3.1", "known_error": "In our tests on 28 metals, its plasma frequencies missed the measured ones by 13% in the median and were mostly too high, most of all in the magnets Fe and FeSn, at 1.7 and 2.6 times the measured."}, "notes": ["BoltzTraP2 interpolated the bands from 889 irreducible k-points. The sums over the Fermi surface are at 300 K, without spin–orbit coupling. The plasma frequency is Drude's, unscreened. All electrons are taken to have one mean free path λ, which isn't calculated. Correlations that make electrons heavier are left out."], "caution": "Some of these results are doubtful; see the notes after them.", "values": {"plasma_frequency_eV": 2.47, "rms_fermi_velocity_1e5_m_per_s": 10.2, "resistivity_times_mean_free_path_1e-16_ohm_m2": 81.6, "lowest_plasma_frequency_eV": 0.03, "highest_plasma_frequency_eV": 4.28, "resistivity_times_mean_free_path_along_best_axis_1e-16_ohm_m2": 27.2, "resistivity_times_mean_free_path_along_worst_axis_1e-16_ohm_m2": null}, "structure": {"cell": {"a": 7.44, "b": 5.801, "c": 11.548, "beta": 100.96}, "sites": [["Cs", "2e", 0.2296, 0.25, 0.4784], ["Cs", "2e", 0.2925, 0.25, 0.9391], ["P", "2e", 0.7272, 0.25, 0.7742], ["S", "2e", 0.826, 0.25, 0.9464], ["S", "2e", 0.9258, 0.25, 0.6772], ["S", "4f", 0.4694, 0.0056, 0.2754]], "relaxed_in": "r²SCAN+rVV10", "starting_structure": "a calculated one from the Alexandria database"}, "ground_state": {"method": "r²SCAN+rVV10", "program": "dft", "energy_above_hull_meV_per_atom": 121, "magnetic_order": "none"}, "notes_on_the_results": {"notes": ["The plasma frequency is 4.28 eV along b and 0.03 across that direction, with a root mean square of 2.47. On their own k-mesh, these sums have 0.079 states per eV and atom at the Fermi level.", "The resistivity times λ is 27.2 × 10⁻¹⁶ Ω m² along b and over 100000 across that direction, with a harmonic mean of 81.6. A product of over 999 isn't given as a value, since it is only rough, and the k-mesh's noise can make it far too low.", "A plasma frequency under 0.2 eV may be mostly the k-mesh's noise.", "Its free electrons move almost only along one direction. Such a metal often opens a gap by a Peierls distortion, which needs a larger cell or less symmetry than the relaxation allows.", "The remaining notes are on the crystal's structure and ground state.", "The crystal's relaxation moved far from the starting structure."]}, "run_times": {"this_property": ["r²SCAN+rVV10 single point with band energies, 7 runs (14 atoms, 120 k-points): from 19 s (bands at 126 k-points) to 89 s (bands at 320 k-points) on 16 vCPUs (Intel Xeon), summing to 4.3 min.", "BoltzTraP2, band interpolation and Boltzmann transport, 4 runs (14 atoms, 4 bands): from 2 s (48 irreducible k-points) to 8 s (889 irreducible k-points) on 4 vCPUs (Intel Xeon), summing to 17 s.", "Together these used 70 vCPU-minutes."]}}